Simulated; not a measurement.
{"formula": "SrRhPdSi2", "space_group": "I-4m2", "property": "orbital make-up of the electronic states", "method": {"name": "r²SCAN, with Löwdin's projections of the states", "program": "our DFT code", "known_error": "In our tests on 61 crystals, our DFT code and VASP agreed within 0.05 eV on a centre and 1 point on a share nine times in ten, but another choice of orbitals often changes a share by 10 to 60% of itself, and typically moves a centre by 0.1 eV, or by 0.3 for an early metal's d and 0.7 for a metal's p."}, "notes": ["Our DFT code projects the states on free atoms' orbitals, made orthogonal by Löwdin's method, and our own script averages over energy, so counts and shares are approximate.", "A shell's centre is the mean energy of the middle 80% of its filled states, over all its element's atoms, and its marks are the means around their 10% and 90% points. Its count includes its share of the bonds, so a formally empty shell has one too.", "Energies are from the Fermi level, and states are counted down to −12 eV, or −17 for Si 3p. A shell may have gaps between its marks, so its centre is a mean and needn't be a level. Weight in a distant band can pull a mark far out, and the centre too.", "Densities of states are of both spins, and are converged to about 5%, except beside narrow peaks and in dips. Those at the Fermi level are averaged over about 0.1 eV, so beside a steep edge they take in its tail.", "The rest of the states lies in shells that aren't named, such as most elements' outer s, or in no orbital, as between the atoms. Most metals' empty p shells aren't projected on, so their neighbours' counts and shares take in part of that weight.", "The empty d shell of Sr is projected on for the shares, and not for the counts.", "The d shell of Sr is wide enough to take in part of the neighbours' states, so its weight at the Fermi level can be too high."], "structure": {"cell": {"a": 4.198, "c": 10.264}, "sites": [["Sr", "2a", 0, 0, 0], ["Rh", "2c", 0, 0.5, 0.25], ["Pd", "2d", 0, 0.5, 0.75], ["Si", "4e", 0, 0, 0.3705]], "relaxed_in": "r²SCAN", "starting_structure": "a calculated one from the Open Quantum Materials Database"}, "values": {"filled_shells": {"Rh 4d": {"electrons_per_atom": 8.5, "centre_eV": -3.08, "lower_mark_eV": -5.2, "upper_mark_eV": -1.4}, "Pd 4d": {"electrons_per_atom": 9.3, "centre_eV": -4.22, "lower_mark_eV": -5.8, "upper_mark_eV": -2.4}, "Si 3p": {"electrons_per_atom": 3.0, "centre_eV": -3.46, "lower_mark_eV": -5.9, "upper_mark_eV": -0.6}}, "states_at_the_fermi_level_per_eV_per_atom": 0.58, "mean_states_per_eV_per_atom_in_ranges_from_the_fermi_level": {"−1.5 to 0 eV": 0.43, "−0.3 to 0 eV": 0.61, "0 to 0.3 eV": 0.59, "0 to 1.5 eV": 0.46}, "shares_at_the_fermi_level_percent": {"Si 3p": 32, "Rh 4d": 27, "Sr 4d": 15, "Pd 4d": 15, "the rest": 11}, "states_at_the_fermi_level_per_eV_per_atom_of_its_element": {"Sr 4d": 0.43, "Rh 4d": 0.8, "Pd 4d": 0.43, "Si 3p": 0.47}}, "ground_state": {"method": "r²SCAN", "program": "our DFT code", "energy_above_hull_meV_per_atom": 45, "magnetic_order": "none"}, "notes_on_the_results": {"notes": ["Within 1.5 eV of the Fermi level the density of states, per eV and atom and averaged over about 0.1 eV, is highest (0.64) at −1.10 eV. It stays above half of that from −1.28 to +1.23 eV. Within 1.5 eV of the Fermi level it is lowest (0.21) at −1.45 eV."]}, "run_times": {"this_property": ["Our DFT code, r²SCAN single point with density of states, 2 runs (5 atoms, 9×9×9 k-mesh, 17×17×17 k-mesh for the density of states): 40 to 42 s each on 4 vCPUs (AMD EPYC).", "Of these, the runs added for the analysis of the shells (methods run: r²SCAN) used 2.8 vCPU-minutes.", "Of these, the runs added for the analysis of the Fermi level (methods run: r²SCAN) used 2.7 vCPU-minutes.", "A calculation may also rest on runs that weren't added for it."]}}